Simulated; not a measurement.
{"formula": "Ta2Co2Au", "space_group": "P4/mbm", "property": "magnetic ordering temperature, exchange couplings and magnons", "method": {"name": "r²SCAN linear response, with a classical Monte Carlo", "program": "The DFT code and UppASD 6.0.2"}, "notes": ["The spins are turned slightly, with all the electrons free to relax, and the energy is mapped on E = −Σ J e·e over pairs of unit vectors, so a positive J favours parallel spins.", "The model leaves out anisotropy, which can hold a collinear order against a small gain.", "The Curie–Weiss temperature is much rougher than an ordering temperature, and can have the wrong sign where couplings compete.", "A coupling's neighbours are the number of such pairs that an atom of its first site has, on average.", "The values leave out spin–orbit coupling.", "The remaining notes are on the crystal's structure and ground state.", "r²SCAN puts the magnetic metals Cr, Fe and Co too low in energy beside many of their compounds, so one that has been made can seem unstable, most of all where that element is among its competing phases.", "r²SCAN can give a metal moments that are too large, or that the real one lacks, and can choose the wrong order."], "caution": "Some of these results are doubtful; see the notes after them.", "values": {"neel_temperature_K": 223, "mean_field_temperature_K": 366, "curie_weiss_temperature_K": -4.3, "model_keeps_the_order": false, "magnon_bandwidth_meV": null, "mean_spins_with_what_they_induce_μB": {"Co": 0.75}, "chief_couplings": [{"pair": "Co–Co", "distance_Å": 2.56, "neighbours": 1, "spins": "parallel", "J_meV": -8.6}, {"pair": "Co–Co", "distance_Å": 3.02, "neighbours": 2, "spins": "parallel", "J_meV": 15.5}, {"pair": "Co–Co", "distance_Å": 3.86, "neighbours": 4, "spins": "opposed", "J_meV": -6.7}, {"pair": "Co–Co", "distance_Å": 3.96, "neighbours": 2, "spins": "parallel", "J_meV": -0.12}, {"pair": "Co–Co", "distance_Å": 4.9, "neighbours": 8, "spins": "opposed", "J_meV": -3.9}, {"pair": "Co–Co", "distance_Å": 5.45, "neighbours": 2, "spins": "parallel", "J_meV": 2.1}, {"pair": "Co–Co", "distance_Å": 6.04, "neighbours": 2, "spins": "parallel", "J_meV": 10.5}, {"pair": "Co–Co", "distance_Å": 6.33, "neighbours": 4, "spins": "opposed", "J_meV": 1.0}]}, "structure": {"cell": {"a": 6.954, "c": 3.022}, "sites": [["Ta", "4g", 0.1667, 0.6667, 0], ["Co", "4h", 0.3697, 0.8697, 0.5], ["Au", "2b", 0, 0, 0.5]], "relaxed_in": "r²SCAN", "starting_structure": "a calculated one from the Open Quantum Materials Database"}, "ground_state": {"method": "r²SCAN", "program": "dft", "energy_above_hull_meV_per_atom": 31, "magnetic_order": "antiferromagnetic"}, "notes_on_the_results": {"notes": ["The state that began with all its spins parallel has moments of quite other sizes, and lies 22 meV per spin above this order in r²SCAN, which is far less than in the model. So its spins don't follow the model, and none of these values can be relied on.", "In this calculation it is a metal.", "All of one atom's couplings add up to: Co +94.0 meV. In such a sum each counts as positive where it favours this order. The model fades them out between 12 and 24 Å, and each sum is of the faded ones, though the chief couplings are given whole. In the model, parallel spins lie 48 meV per spin above this order, with the structure held.", "Cooled in UppASD, the model ends in a spiral or canted state, 0.29 meV per spin below this order. That gain is 0.6% of the cooled state's energy. In that state the Co–Co pairs at 2.56 Å that are parallel in this order have a mean cosine of +0.70, and the Co–Co pairs at 4.90 Å that are opposed in this order have a mean cosine of −0.92.", "In a classical Monte Carlo (UppASD) the cooled state orders at 223 K, against 366 K in mean field. That state isn't the collinear order that was calculated, but is nearly level with it and has no net moment either, so its temperatures are taken for the crystal's. Moments this small change their size as they turn, which the model leaves out, so the temperatures may be wrong by a factor of two or more.", "The response is on a k-mesh of 784 points, with a smearing of 0.1 eV.", "A metal's distant couplings converge slowly. In our test on 142 metals of up to 16 atoms, by the force theorem, a k-mesh 1.5 times as fine, with the couplings faded out by 36 Å, changed the mean-field temperature by a median 1%. It changed those stiffnesses and magnon speeds that we would give as values by a median 3%, and one in ten by over 14%, and it reversed the order's stability against small turns in 9 of the metals."]}, "run_times": {"this_property": ["r²SCAN single point (10 atoms, 108 k-points, spin-polarised, light settings): 12 s on 4 vCPUs (AMD EPYC).", "r²SCAN single point with exchange couplings (10 atoms, 784 k-points, spin-polarised): 14 min on 16 vCPUs (Intel Xeon).", "UppASD, classical Heisenberg Monte Carlo temperature scan with the model's ground state (4 spins and 3,130 couplings per cell, supercells of some thousands of spins): 6.7 min on 4 vCPUs (AMD EPYC).", "Together these used 4.2 vCPU-hours."]}}